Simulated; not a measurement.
{"series": "Ga on C's site in different crystals, at a charge of +1, as a scatterer of heat", "what_changes": "the host, in order of its own conductivity", "about": "These values are gathered from the members' own records, and the series may have further members that aren't given here. A pair of members is compared in the methods that have both. The methods disagree on it if two put it in opposite orders, each by more than any stated margin, and it's otherwise too close to tell if one is within that margin. Signs are counted likewise. A percentage is null where the mean size is within the margin. Agreement between methods doesn't show that they're right.", "quantities": [{"quantity": "the thermal resistivity that 1e20 defects per cm³ add at 300 K, in m K/kW", "methods_and_checks": ["Each value is from VASP's force constants in that method, our T-matrix for one defect, and phono3py's Boltzmann equation, with our own sum over the three lowest branches. HSE06 and PBEsol take part of their force constants from r²SCAN, so the three aren't independent. Scattering by free carriers is left out, and for dopants that give them the measured added resistivity is typically four times r²SCAN's. For other impurities r²SCAN's is typically off by a factor of 1.6, either way. Both missed our pass mark of 1.5. Defects nearly always lower the conductivity, so the tally of signs says little here."], "members": [{"member": "4H-SiC", "note": "It's at 2b (0.3333, 0.6667, 0.4381).", "r²SCAN": 5.61, "HSE06": 5.15, "PBEsol": 6.1}, {"member": "3C-SiC", "note": "It's rough in r²SCAN and PBEsol, for a reason that its own record gives.", "r²SCAN": 4.89, "PBEsol": 5.09}], "agreement": {"all methods": {"on_each_member's_sign": {"agree": 2, "disagree": 0}, "on_each_pair's_order": {"agree": 1, "disagree": 0}}, "PBEsol against r²SCAN": {"on_each_member's_sign": {"agree": 2, "disagree": 0}, "on_each_pair's_order": {"agree": 1, "disagree": 0}, "mean_difference": 0.345, "mean_absolute_difference_as_percent_of_the_mean_size": 6.6, "mean_absolute_difference_in_changes_between_members_as_percent_of_their_mean_size": 40.3}}}, {"quantity": "the fall in the conductivity, as a mean over directions, at 300 K with 1e20 defects per cm³, in per cent", "methods_and_checks": ["Each value is from VASP's force constants in that method, our T-matrix for one defect, and phono3py's Boltzmann equation, with our own sum over the three lowest branches. HSE06 and PBEsol take part of their force constants from r²SCAN, so the three aren't independent. Scattering by free carriers is left out, and for dopants that give them the measured added resistivity is typically four times r²SCAN's. For other impurities r²SCAN's is typically off by a factor of 1.6, either way. Both missed our pass mark of 1.5. Defects nearly always lower the conductivity, so the tally of signs says little here."], "members": [{"member": "4H-SiC", "note": "It's at 2b (0.3333, 0.6667, 0.4381).", "r²SCAN": 69.8, "HSE06": 70.0, "PBEsol": 71.7}, {"member": "3C-SiC", "note": "It's rough in r²SCAN and PBEsol, for a reason that its own record gives.", "r²SCAN": 70.0, "PBEsol": 70.2}], "agreement": {"margin": 1.0, "all methods": {"on_each_member's_sign": {"agree": 2, "disagree": 0}, "on_each_pair's_order": {"agree": 0, "disagree": 0, "too_close_to_tell": 1}}, "PBEsol against r²SCAN": {"on_each_member's_sign": {"agree": 2, "disagree": 0}, "on_each_pair's_order": {"agree": 0, "disagree": 0, "too_close_to_tell": 1}, "mean_difference": 1.05, "mean_absolute_difference_as_percent_of_the_mean_size": 1.5, "mean_absolute_difference_in_changes_between_members_as_percent_of_their_mean_size": null}}}, {"quantity": "the guest's mean stiffness against being moved alone, as a change in per cent from that of the atom that it replaces", "methods_and_checks": ["Each value is from VASP's force constants in that method, our T-matrix for one defect, and phono3py's Boltzmann equation, with our own sum over the three lowest branches. HSE06 and PBEsol take part of their force constants from r²SCAN, so the three aren't independent. Scattering by free carriers is left out, and for dopants that give them the measured added resistivity is typically four times r²SCAN's. For other impurities r²SCAN's is typically off by a factor of 1.6, either way. Both missed our pass mark of 1.5."], "members": [{"member": "4H-SiC", "note": "It's at 2b (0.3333, 0.6667, 0.4381).", "r²SCAN": -29.0, "HSE06": -31.0, "PBEsol": -32.0}, {"member": "3C-SiC", "note": "It's rough in r²SCAN and PBEsol, for a reason that its own record gives.", "r²SCAN": -30.0, "PBEsol": -32.0}], "agreement": {"margin": 2.0, "all methods": {"on_each_member's_sign": {"agree": 2, "disagree": 0}, "on_each_pair's_order": {"agree": 0, "disagree": 0, "too_close_to_tell": 1}}, "PBEsol against r²SCAN": {"on_each_member's_sign": {"agree": 2, "disagree": 0}, "on_each_pair's_order": {"agree": 0, "disagree": 0, "too_close_to_tell": 1}, "mean_difference": -2.5, "mean_absolute_difference_as_percent_of_the_mean_size": 8.5, "mean_absolute_difference_in_changes_between_members_as_percent_of_their_mean_size": null}}}]}